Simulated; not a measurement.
{"material": "amorphous SiO₂/largely crystalline HfO₂ with an oxide layer of 50% Nb and 50% P", "family": "dipole layers between amorphous silica and largely crystalline hafnia", "design": {"dopant": "P", "codopant": "Nb", "share": 50}, "added_cations_1e14_per_cm2": {"Nb": 3.63, "P": 3.63}, "method": "Learned potentials made this structure. NEP89 quenched the two films, and PET-MAD relaxed them, and then, with every mass set to 25 u, melted the middle of the stack at 5000 K, held it at 3200 K for 4.5 ps, cooled it to 1400 K in 9 ps and then to 100 K, and relaxed it. r²SCAN at 500 eV (PAW, Γ point, dipole correction) then relaxed it for up to 12 steps, towards 0.12 eV/Å. Atoms tagged 0 stayed where the potentials put them, and those tagged 2 moved as one body. The undoped stacks' and crystalline oxides' values were calculated beforehand in the DFT code, with the same PAW files. A threshold shift is the vacuum step of a blank, which is the same stack with a layer of HfO₂, less this stack's. In trials with P alone, no chain of bonds joined the silica to the hafnia in 3 of 16 cells. The shift of such a cell is that of two separate faces with the oxide between them, and not of a bonded gate stack.", "check_against_measurements": "This method missed its check: for six elements, differences between mean shifts were 0.32 V off, where 0.25 was allowed and predicting no change gives 0.44. That supports a large change's direction, and not its size. The other quantities are unchecked. No measured shift was compared for Nb. No measured shift was compared for P.", "limits": "There is no silicon channel, gate metal or fixed charge, and the layer was put at the interface by hand. The potentials have no explicit long-range electrostatics. PET-MAD's energies favour large dipoles more than r²SCAN's do, so it probably exaggerates differences between layers. The slab's free faces can set its gap. The melt's height is fixed by an assumed volume for each oxide, which the added thickness mostly repeats.", "note": "This is one small glass. Its step scatters from glass to glass by 0.6 to 1.2 V, depending on the layer, so only the mean of many is a prediction. A state's shares are as the DFT code divides it among the atoms, and another division would give other shares.", "zero_of_the_shifts": "The blank only adds HfO₂ to HfO₂, which should shift nothing, yet its vacuum step lies 0.26 ± 0.05 V from that of the stack with no layer, for an unknown cause. So the zero of these shifts is unsure by about that much, and those from the blank were mostly more negative than the measured ones.", "threshold_shift_of_all_cells_V": {"mean": -0.368, "standard_error": 0.099, "cells": 125, "mean_from_the_stack_with_no_layer": -0.098}, "r2SCAN": {"vacuum_step_hafnia_less_silica_eV": -2.521, "slab_gap_eV": 2.091, "highest_filled_state_shares": {"O": 0.95, "Si": 0.05, "Hf": 0.0, "P": 0.0, "Nb": 0.0}, "lowest_empty_state_shares": {"O": 0.32, "Si": 0.0, "Hf": 0.04, "P": 0.01, "Nb": 0.63}, "threshold_shift_V": 1.244, "largest_force_left_eV_per_angstrom": 0.153, "dopants": {"Nb": {"effective_coordination_number": 4.6, "oxygen_bond_angstrom": 1.91, "share_of_its_oxygens_on_Si": 0.39, "share_of_its_oxygens_on_Hf": 0.39}, "P": {"effective_coordination_number": 3.93, "oxygen_bond_angstrom": 1.541, "share_of_its_oxygens_on_Si": 0.06, "share_of_its_oxygens_on_Hf": 0.69}}, "Si_O_Si_bridges": 44, "oxygens_on_one_Si": 9, "O_O_bonds": 0}, "structure_from_the_learned_potentials": {"cell_angstrom": [10.5, 10.5, 30.0], "elements": "O O O O O O Si O Si Si Si O O O O O Si Si Si O O O O O O Si Si Si O O O Si O O O O Si O O O O Si O O O O Si Si O O Si Si O O Si O O O O O Si Si Si Si O O O Si O O O Si O O Hf O O Hf Hf Hf O O O Hf O O O O Hf O O O Hf O O Hf O O O O Hf O Hf O O Hf O O O O O O Hf Hf Hf O Hf Hf O O O Hf Hf O Hf O O O Hf O Hf O O O O O O O O Hf Hf O O Hf O O O P P Nb P O Nb O O O O O P O O O O O O O O O O O Nb Nb", "tags": "0100011001001011101011011001110111101000011011110111000011000001101010102222111211211221221221212221112212222111221111111222111212112121212222111111111111111111111111111111", "positions_angstrom": [[2.609, 7.785, 8.188], [5.72, 8.276, 10.937], [5.663, 5.964, 8.405], [4.306, 8.141, 6.24], [8.296, 1.01, 6.077], [5.628, 9.866, 19.188], [9.644, 1.0, 12.216], [8.242, 5.737, 7.4], [5.286, 4.387, 8.339], [9.561, 4.144, 11.678], [10.488, 8.053, 6.354], [6.395, 3.799, 7.33], [9.851, 2.618, 12.291], [2.153, 3.563, 5.62], [5.405, 3.635, 9.716], [1.317, 9.795, 9.304], [2.433, 4.5, 11.618], [8.825, 5.439, 5.914], [1.273, 8.206, 8.986], [3.838, 4.085, 7.677], [6.189, 2.923, 11.898], [2.347, 6.06, 12.151], [0.274, 1.742, 5.91], [1.3, 9.469, 15.042], [2.808, 9.969, 12.987], [6.728, 1.001, 6.407], [0.624, 3.317, 6.154], [1.324, 9.546, 13.405], [7.688, 6.836, 9.732], [9.739, 3.885, 10.063], [6.477, 1.127, 8.035], [5.574, 0.395, 9.139], [9.462, 7.41, 15.741], [7.8, 7.966, 12.118], [6.042, 4.594, 13.946], [6.797, 8.0, 7.424], [0.653, 3.499, 9.314], [1.538, 8.068, 5.836], [9.853, 0.628, 8.104], [2.889, 5.972, 6.165], [6.051, 10.086, 5.983], [0.932, 6.821, 11.812], [1.101, 1.954, 9.53], [4.785, 4.361, 5.26], [4.228, 0.96, 14.785], [1.73, 4.372, 10.161], [4.803, 2.643, 10.99], [0.309, 0.555, 9.403], [9.567, 6.902, 5.616], [8.167, 4.506, 12.351], [4.103, 0.459, 13.242], [6.807, 7.098, 11.086], [9.976, 4.324, 5.584], [4.895, 9.647, 8.304], [7.15, 6.618, 8.217], [6.222, 2.207, 5.423], [0.803, 8.154, 12.751], [0.991, 7.358, 10.31], [7.487, 4.775, 5.151], [0.604, 3.731, 7.708], [3.409, 4.463, 6.143], [5.507, 8.925, 6.986], [6.265, 3.812, 5.709], [6.568, 4.398, 12.399], [4.063, 1.641, 12.209], [0.049, 7.833, 8.006], [9.926, 0.403, 10.739], [2.859, 7.511, 6.604], [10.366, 5.582, 11.993], [9.984, 9.557, 6.005], [5.812, 5.217, 19.163], [9.77, 0.587, 6.497], [8.863, 3.594, 22.835], [1.87, 8.845, 22.842], [7.113, 10.258, 23.32], [3.613, 1.199, 24.849], [10.342, 4.825, 21.126], [3.392, 0.661, 19.262], [4.913, 1.703, 16.446], [5.365, 2.346, 24.423], [8.749, 10.049, 15.834], [3.837, 4.797, 20.995], [3.618, 8.89, 24.8], [0.087, 0.432, 19.106], [3.775, 7.397, 20.932], [1.866, 6.123, 23.032], [7.116, 6.449, 24.844], [0.272, 3.958, 18.735], [7.114, 5.008, 23.319], [1.865, 3.595, 22.838], [0.237, 0.297, 13.262], [5.368, 3.592, 22.836], [3.614, 10.258, 23.324], [7.131, 4.718, 21.312], [8.864, 8.842, 22.838], [8.476, 8.423, 17.259], [0.116, 6.449, 24.847], [5.363, 0.871, 23.035], [7.115, 1.2, 24.845], [10.199, 5.005, 15.047], [0.019, 6.006, 19.417], [8.364, 5.145, 19.264], [8.864, 2.346, 24.42], [3.616, 3.64, 24.794], [2.933, 4.474, 18.307], [1.867, 7.594, 24.424], [1.865, 0.872, 23.034], [0.114, 1.2, 24.847], [3.617, 6.447, 24.845], [9.167, 1.854, 19.603], [3.61, 4.846, 14.551], [1.869, 9.731, 19.316], [0.115, 10.259, 23.323], [3.615, 5.008, 23.319], [8.929, 8.663, 20.698], [5.178, 3.594, 16.003], [5.466, 3.601, 20.795], [3.744, 5.973, 19.375], [7.099, 2.309, 20.846], [0.104, 7.479, 21.039], [1.9, 6.777, 19.395], [5.366, 7.595, 24.42], [1.865, 2.345, 24.422], [0.114, 8.891, 24.798], [5.349, 8.635, 20.833], [3.73, 9.966, 21.098], [1.671, 1.774, 19.444], [8.865, 0.87, 23.032], [1.922, 8.374, 20.778], [5.363, 8.843, 22.836], [7.197, 0.909, 19.447], [6.46, 1.463, 17.714], [5.366, 6.12, 23.03], [10.398, 10.074, 21.014], [7.112, 8.891, 24.795], [3.324, 1.881, 17.579], [7.115, 3.642, 24.797], [8.547, 9.919, 18.952], [0.112, 3.642, 24.794], [0.115, 5.01, 23.32], [8.866, 7.595, 24.424], [8.866, 6.122, 23.033], [9.308, 7.594, 18.975], [8.79, 3.598, 20.718], [4.691, 7.775, 18.479], [6.445, 9.016, 16.968], [3.875, 3.933, 11.527], [0.009, 6.289, 15.86], [5.221, 9.072, 17.841], [0.01, 10.423, 16.025], [5.09, 4.893, 15.138], [5.316, 6.139, 15.865], [1.681, 3.167, 17.918], [0.024, 9.386, 17.537], [8.202, 0.38, 12.608], [1.434, 6.556, 15.219], [4.692, 1.945, 20.017], [4.551, 1.365, 9.888], [7.123, 6.085, 19.085], [5.447, 10.019, 13.084], [0.363, 1.415, 17.17], [4.13, 10.024, 17.356], [0.213, 6.036, 17.339], [7.275, 6.743, 17.741], [1.689, 3.448, 15.959], [7.137, 9.854, 21.178], [6.975, 7.231, 20.204], [6.115, 5.748, 11.624], [6.714, 0.031, 10.273], [1.652, 3.77, 12.921], [1.725, 4.653, 14.574], [6.829, 9.645, 11.91]]}, "structure_after_r2SCAN": {"cell_angstrom": [10.5, 10.5, 30.0], "elements": "O O O O O O Si O Si Si Si O O O O O Si Si Si O O O O O O Si Si Si O O O Si O O O O Si O O O O Si O O O O Si Si O O Si Si O O Si O O O O O Si Si Si Si O O O Si O O O Si O O Hf O O Hf Hf Hf O O O Hf O O O O Hf O O O Hf O O Hf O O O O Hf O Hf O O Hf O O O O O O Hf Hf Hf O Hf Hf O O O Hf Hf O Hf O O O Hf O Hf O O O O O O O O Hf Hf O O Hf O O O P P Nb P O Nb O O O O O P O O O O O O O O O O O Nb Nb", "tags": "0100011001001011101011011001110111101000011011110111000011000001101010102222111211211221221221212221112212222111221111111222111212112121212222111111111111111111111111111111", "positions_angstrom": [[2.609, 7.785, 8.188], [5.732, 8.17, 10.907], [5.663, 5.964, 8.405], [4.306, 8.141, 6.24], [8.296, 1.01, 6.077], [5.734, 9.357, 18.976], [9.608, 0.889, 12.254], [8.242, 5.737, 7.4], [5.286, 4.387, 8.339], [9.573, 4.016, 11.732], [10.488, 8.053, 6.354], [6.395, 3.799, 7.33], [9.836, 2.493, 12.384], [2.153, 3.563, 5.62], [5.474, 3.578, 9.689], [1.305, 9.752, 9.333], [2.465, 4.468, 11.479], [8.825, 5.439, 5.914], [1.27, 8.169, 8.988], [3.838, 4.085, 7.677], [6.163, 2.924, 12.001], [2.348, 5.979, 12.091], [0.274, 1.742, 5.91], [1.449, 9.222, 14.904], [2.683, 9.943, 12.666], [6.728, 1.001, 6.407], [0.624, 3.317, 6.154], [1.319, 9.399, 13.288], [7.712, 6.77, 9.733], [9.749, 3.741, 10.122], [6.477, 1.127, 8.035], [5.632, 0.35, 9.137], [9.556, 6.878, 15.544], [7.821, 7.917, 12.109], [6.126, 4.66, 14.103], [6.797, 8.0, 7.424], [0.644, 3.443, 9.295], [1.538, 8.068, 5.836], [9.853, 0.628, 8.104], [2.889, 5.972, 6.165], [6.051, 10.086, 5.983], [0.919, 6.702, 11.76], [1.115, 1.908, 9.527], [4.785, 4.361, 5.26], [4.036, 0.639, 14.656], [1.738, 4.369, 10.048], [4.844, 2.655, 10.996], [0.306, 0.516, 9.408], [9.567, 6.902, 5.616], [8.212, 4.401, 12.466], [3.982, 0.392, 13.053], [6.847, 7.023, 11.093], [9.976, 4.324, 5.584], [4.895, 9.647, 8.304], [7.15, 6.618, 8.217], [6.222, 2.207, 5.423], [0.733, 8.026, 12.689], [0.98, 7.26, 10.271], [7.487, 4.775, 5.151], [0.604, 3.731, 7.708], [3.409, 4.463, 6.143], [5.507, 8.925, 6.986], [6.265, 3.812, 5.709], [6.611, 4.37, 12.525], [3.97, 1.733, 12.232], [0.049, 7.833, 8.006], [9.966, 0.339, 10.783], [2.859, 7.511, 6.604], [10.378, 5.46, 11.987], [9.984, 9.557, 6.005], [5.954, 4.671, 18.93], [9.77, 0.587, 6.497], [8.971, 2.964, 22.592], [1.978, 8.215, 22.599], [7.221, 9.629, 23.077], [3.721, 0.569, 24.606], [10.465, 4.225, 20.914], [3.467, 0.107, 19.069], [4.971, 1.164, 16.269], [5.473, 1.716, 24.18], [8.749, 9.539, 15.616], [3.95, 4.228, 20.695], [3.727, 8.26, 24.557], [0.182, -0.182, 18.869], [3.892, 6.787, 20.681], [1.974, 5.493, 22.789], [7.224, 5.82, 24.602], [0.297, 3.361, 18.547], [7.223, 4.378, 23.076], [1.974, 2.965, 22.595], [0.14, 0.11, 13.36], [5.476, 2.962, 22.593], [3.722, 9.628, 23.081], [7.255, 4.135, 21.075], [8.973, 8.213, 22.596], [8.595, 7.93, 17.03], [0.224, 5.819, 24.604], [5.472, 0.241, 22.792], [7.223, 0.57, 24.602], [10.279, 4.488, 14.866], [0.149, 5.432, 19.199], [8.492, 4.6, 19.037], [8.972, 1.716, 24.177], [3.724, 3.011, 24.551], [2.951, 3.901, 18.086], [1.975, 6.964, 24.182], [1.974, 0.243, 22.791], [0.222, 0.571, 24.604], [3.725, 5.818, 24.602], [9.275, 1.236, 19.412], [3.68, 4.361, 14.458], [1.97, 9.14, 19.073], [0.223, 9.63, 23.08], [3.724, 4.378, 23.076], [9.033, 8.057, 20.463], [5.328, 3.03, 15.779], [5.572, 3.039, 20.555], [3.859, 5.396, 19.042], [7.203, 1.757, 20.588], [0.219, 6.868, 20.821], [2.019, 6.225, 19.131], [5.474, 6.965, 24.178], [1.973, 1.716, 24.18], [0.222, 8.261, 24.555], [5.437, 8.051, 20.573], [3.817, 9.354, 20.868], [1.73, 1.185, 19.224], [8.973, 0.24, 22.789], [2.041, 7.771, 20.529], [5.472, 8.213, 22.593], [7.311, 0.341, 19.226], [6.561, 0.931, 17.518], [5.474, 5.49, 22.787], [10.509, 9.458, 20.78], [7.221, 8.262, 24.552], [3.427, 1.378, 17.432], [7.223, 3.013, 24.554], [8.632, 9.328, 18.737], [0.22, 3.012, 24.551], [0.223, 4.38, 23.077], [8.974, 6.965, 24.18], [8.974, 5.492, 22.79], [9.484, 7.058, 18.726], [8.921, 3.016, 20.46], [4.795, 7.302, 18.34], [6.525, 8.477, 16.753], [3.934, 3.992, 11.41], [0.092, 5.766, 15.68], [5.322, 8.57, 17.64], [-0.017, 10.077, 15.748], [5.058, 4.454, 15.219], [4.979, 5.477, 16.278], [1.709, 2.579, 17.709], [0.084, 8.93, 17.228], [8.156, 0.304, 12.62], [1.511, 6.054, 15.064], [4.746, 1.366, 19.876], [4.673, 1.288, 10.004], [7.256, 5.538, 18.847], [5.342, 9.998, 12.854], [0.337, 0.964, 16.995], [4.235, 9.515, 17.138], [0.298, 5.451, 17.14], [7.416, 6.213, 17.511], [1.728, 2.852, 15.735], [7.241, 9.26, 20.955], [7.124, 6.678, 19.97], [6.185, 5.698, 11.716], [6.838, -0.117, 10.166], [1.701, 3.556, 12.671], [1.789, 4.152, 14.424], [6.824, 9.564, 11.829]]}, "run_times": ["melt and quench of 2 cells with the learned potential PET-MAD, 64 runs (172 atoms): 2,159 to 6,848 s each on 4 vCPUs (AMD EPYC, Intel Xeon).", "r²SCAN relaxation, 127 runs (172 atoms): 137 to 785 s each on 16 vCPUs (AMD EPYC, Intel Xeon).", "HSE06 single point, 4 runs (172 atoms): 536 to 922 s each on 16 vCPUs (AMD EPYC, Intel Xeon)."]}